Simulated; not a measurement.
{"formula": "MgIn4Sn", "space_group": "C2/c", "property": "Bader charges", "method": {"name": "r²SCAN, with Bader's analysis of the density", "program": "our DFT code", "known_error": "In our tests on over 100 crystals, our DFT code's and VASP's mean charges of an element differed by 0.01 e in the median, and by about 0.3 e at most, in perchlorates, where our DFT code's match a calculation with all the electrons."}, "notes": ["Sites are numbered by element in the order of the structure's list, and are given only where an element's atoms differ by 0.05 e or more.", "A Bader charge is not an oxidation state: in a salt it's usually smaller, and in an alloy it also counts how the atoms share the space.", "Our own script averages the atoms' charges, and gives any maximum of the density on a bond between two like atoms of a non-metal or metalloid to those atoms.", "Electrons between the atoms, as in an electride, count as an atom's unless the density has a maximum there.", "The values leave out spin–orbit coupling.", "The remaining notes are on the crystal's structure and ground state.", "r²SCAN puts grey tin, the reference for Sn, about 0.1 eV per atom too far below white tin, the metal (against the real difference in Mehl et al., arXiv:2010.07168). So a metal's formation energy can be about 0.1 eV too high for each Sn atom, as our fit to measured intermetallics also finds, with a wide scatter. That changes its energy above the hull only where elemental Sn is a competing phase."], "values": {"mean_charges_e": {"Mg": 1.44, "In": -0.15, "Sn": -0.86}, "charges_of_unlike_sites_e": {"In1": -0.1, "In2": -0.19}, "mean_basin_volumes_Å3": {"Mg": 8.5, "In": 27.8, "Sn": 34.3}}, "structure": {"cell": {"a": 6.2, "b": 17.702, "c": 5.644, "beta": 96.55}, "sites": [["Mg", "4e", 0, 0.2025, 0.25], ["In", "8f", 0.2485, 0.0413, 0.2492], ["In", "8f", 0.2493, 0.137, 0.7474], ["Sn", "4e", 0, 0.7017, 0.25]], "relaxed_in": "r²SCAN", "starting_structure": "a calculated one from the Alexandria database"}, "ground_state": {"method": "r²SCAN", "program": "our DFT code", "energy_above_hull_meV_per_atom": 69, "magnetic_order": "none"}, "run_times": {"this_property": ["Our DFT code, r²SCAN single point with Bader charges (12 atoms, 320 k-points): 23 s on 16 vCPUs (Intel Xeon)."]}}